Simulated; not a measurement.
{"formula": "Ba(N3)Cl", "space_group": "P2_1/m", "property": "spin–orbit splittings at the band edges", "method": {"name": "r²SCAN with spin–orbit coupling", "program": "dft", "known_error": "In our tests on 11 semiconductors with no atom heavier than tellurium, r²SCAN's split-off energies were typically 5% under the measured ones (in Carrier and Wei, arXiv:cond-mat/0403409), while its gaps are usually too narrow, and its spin splittings have had only one test against measurement (Sakano et al., arXiv:1205.3005)."}, "notes": ["The bands, and so the gap, were made self-consistent with spin–orbit coupling, with no atom moved.", "The crystal has an inversion, which with time reversal keeps every level twofold, so no band's spins are split.", "Coordinates of k are in the reciprocal axes of the conventional cell.", "The remaining notes are on the crystal's structure and ground state.", "r²SCAN makes azides too stable beside N₂. So an azide can seem stable though the real one would release energy by giving off N₂.", "The gap in r²SCAN is typically 20 to 30% too narrow, by our tests."], "structure": {"cell": {"a": 5.6, "b": 4.519, "c": 7.838, "beta": 101.45}, "sites": [["Ba", "2e", 0.1842, 0.25, 0.2625], ["N", "2e", 0.1388, 0.25, 0.8788], ["N", "2e", 0.3457, 0.25, 0.8669], ["N", "2e", 0.5507, 0.25, 0.8572], ["Cl", "2e", 0.7373, 0.25, 0.4467]], "relaxed_in": "r²SCAN", "starting_structure": "a calculated one from the Materials Project"}, "values": {"r²SCAN_gap_without_the_coupling_eV": 4.53, "r²SCAN_gap_with_the_coupling_eV": 4.52, "valence_top_at": "zone-boundary point k = (0.5, 0, 0)", "conduction_bottom_at": "zone-boundary point k = (0, 0, 0.5)", "valence_spin_splitting_meV": 0, "valence_spin_splitting_coefficient_α_eV_Å": 0, "conduction_spin_splitting_meV": 0, "conduction_spin_splitting_coefficient_α_eV_Å": 0}, "ground_state": {"method": "r²SCAN", "program": "dft", "energy_above_hull_meV_per_atom": 20, "magnetic_order": "none"}, "notes_on_the_results": {"notes": ["Without the coupling, neither edge is a threefold level that lies clear of the other bands, so no split-off energy is given."]}, "run_times": {"this_property": ["r²SCAN+SOC single point with band energies (10 atoms, 48 k-points, with a search for the band edges over many further k-points): 10 s on 16 vCPUs (AMD EPYC)."]}}